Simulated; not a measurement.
{"material": "amorphous Mo₆₈Ni₁₈P₁₄", "family": "amorphous metals", "design": {"base": "Mo", "second": "P", "second_percent": 14, "third": "Ni", "third_percent": 18, "fourth": null, "fourth_percent": 0}, "nominal_atomic_percent": {"Mo": 68.0, "Ni": 18.0, "P": 14.0}, "method": "One cell of this glass, which learned potentials quenched from the melt and DFT then relaxed. One cell's values scatter about the glass's. So fast a quench leaves more disorder than a real glass has, and the composition may really crystallise or unmix. VASP then calculated the cells in r²SCAN at one k-point, without spin. A cell counts as relaxed if no force is over 0.15 eV/Å. For the moduli, our DFT code relaxed the atoms of this cell further, to a tolerance of 0.01 eV/Å, in r²SCAN at one k-point, at VASP's volume and with spin treated as in VASP. No atom moved by more than 0.02 Å. Our DFT code then relaxed the atoms again under each of six strains, at ±1%. A cell gives no moduli if an atom then moves by over 0.15 Å. One k-point is coarse for a metal, so a finer mesh could move the moduli either way. The moduli are Voigt's averages, an upper bound. Neighbours are counted within the mean of their solid-angle shells (but within 0.4 Å of the sum of their covalent radii for a pair of B or P with B, Si, P or Ge), and their means are over the atoms. The mean bond length averages each kind of bond's median. The formation energy is from the elements' crystals and molecules, whose runs had their own cutoff and k-meshes, with no correction.", "check_against_measurements": {"summary": "Against measurements on amorphous metals, this method's mean error, and its root-mean-square error in a change, were: density 3% high and 9% (31 cases); Young's modulus 9% low and 17% (58 cases, and 2 with no value). Over amorphous materials of all sorts, they were 1% high and 2% for 50 bond lengths, and 1% high and 13% for 53 coordination numbers. No formation energy or thermal conductivity was compared. Magnetisations were compared almost only for alloys rich in Fe, Co and Ni. The spins start parallel, so a dilute alloy can keep a moment here and really be no ferromagnet, as Co₄₅Y₅₅ did, with 0.12 T. Moduli for which DFT relaxed the atoms under strain, as here, weren't compared with measurements. In those that were, a learned potential proposed how the atoms shift, which relaxes them less fully, and so gives stiffer values. So this record's method is probably further below measured moduli, on average, than that comparison shows.", "properties": {"density": {"bar": "missed, with an error in a change of 9%, against a bar of 5.5% and 80% for predicting no change", "least_change_taken_as_resolved": "10%"}, "Young's modulus": {"bar": "unchecked", "least_change_taken_as_resolved": "22%"}}}, "atoms_in_the_cell": {"Mo": 68, "Ni": 18, "P": 14}, "density_g_per_cm3": 9.224, "youngs_modulus_gpa": 150.11, "mean_coordination": 12.22, "mean_bond_length_angstrom": 2.74, "formation_energy_ev_per_atom": -0.007, "bulk_modulus_gpa": 233.271, "shear_modulus_gpa": 53.89, "failures": [], "structure_from_the_learned_potential": {"cubic_cell_side_angstrom": 11.317, "positions_angstrom": {"Mo": [[4.152, 8.87, 9.514], [2.538, 2.73, 3.239], [0.245, 4.69, 6.79], [4.717, 9.264, 1.08], [11.041, 3.801, 9.551], [4.798, 1.369, 5.155], [11.019, 6.367, 8.915], [1.185, 0.902, 1.674], [8.991, 2.06, 4.38], [6.674, 5.239, 9.701], [5.851, 10.233, 3.391], [5.127, 0.891, 9.802], [3.907, 8.26, 3.833], [3.273, 10.949, 11.241], [10.144, 10.471, 1.323], [1.165, 10.265, 3.83], [2.1, 6.916, 8.06], [7.921, 0.876, 11.118], [10.753, 8.814, 8.162], [0.747, 1.933, 7.878], [3.709, 10.196, 5.474], [2.125, 1.994, 10.481], [9.333, 4.697, 2.377], [10.686, 8.503, 3.004], [2.876, 5.918, 5.234], [8.666, 3.312, 11.009], [9.697, 8.943, 5.558], [7.558, 2.196, 6.561], [8.717, 4.546, 8.164], [3.489, 11.293, 2.824], [11.119, 6.187, 4.346], [10.6, 8.224, 11.261], [5.705, 6.12, 5.182], [6.307, 4.354, 7.134], [1.746, 9.335, 1.525], [9.145, 10.303, 9.746], [5.745, 3.116, 0.057], [6.148, 7.486, 2.578], [7.553, 9.549, 0.881], [1.707, 5.213, 2.483], [9.564, 5.597, 11.006], [5.373, 10.187, 7.447], [8.475, 6.957, 4.273], [0.305, 1.771, 5.052], [9.228, 1.797, 8.731], [8.282, 7.68, 9.652], [6.035, 7.385, 8.236], [7.505, 2.805, 2.005], [0.74, 10.523, 10.515], [9.981, 1.765, 1.921], [3.935, 6.15, 9.887], [7.423, 10.936, 5.456], [0.258, 3.704, 0.794], [5.748, 0.437, 1.111], [9.628, 0.119, 6.639], [10.774, 1.327, 10.782], [3.36, 7.105, 1.265], [8.564, 7.369, 1.561], [8.815, 4.665, 5.423], [2.153, 4.349, 8.886], [2.829, 3.23, 6.263], [6.511, 9.81, 9.874], [6.456, 8.577, 5.451], [0.965, 10.736, 6.42], [3.177, 4.097, 0.499], [1.408, 8.195, 5.679], [1.776, 8.277, 10.299], [1.203, 5.915, 11.027]], "Ni": [[4.592, 3.623, 9.117], [10.062, 11.052, 3.989], [2.749, 11.192, 8.623], [11.159, 3.48, 3.304], [6.077, 7.416, 11.13], [7.966, 9.306, 7.579], [6.588, 3.528, 4.506], [8.024, 0.243, 2.504], [4.35, 5.176, 2.862], [4.127, 5.455, 7.4], [7.2, 5.278, 0.965], [7.955, 6.822, 6.792], [8.207, 9.313, 3.415], [7.276, 0.327, 8.256], [5.212, 1.828, 7.461], [4.997, 2.528, 2.704], [4.055, 7.842, 6.534], [6.917, 2.678, 9.126]], "P": [[6.658, 1.36, 3.762], [1.246, 4.197, 4.704], [11.049, 11.239, 8.539], [1.684, 7.528, 3.259], [5.119, 5.537, 0.635], [2.467, 0.906, 5.056], [2.594, 9.284, 7.607], [3.189, 2.009, 8.302], [4.463, 3.898, 4.667], [10.977, 6.338, 1.605], [7.123, 5.219, 3.221], [3.662, 1.814, 1.071], [10.011, 2.818, 6.64], [10.161, 6.729, 6.628]]}}, "structure_relaxed_by_dft": {"cubic_cell_side_angstrom": 11.3, "positions_angstrom": {"Mo": [[4.17, 8.968, 9.623], [2.433, 2.769, 3.214], [0.207, 4.761, 6.821], [4.676, 9.299, 1.098], [11.067, 3.792, 9.48], [4.835, 1.39, 5.186], [11.056, 6.442, 8.825], [1.119, 0.884, 1.608], [8.946, 2.0, 4.351], [6.654, 5.225, 9.698], [5.758, 10.223, 3.371], [5.113, 0.826, 9.715], [3.914, 8.202, 3.804], [3.261, 11.043, 11.264], [10.112, 10.499, 1.247], [1.147, 10.162, 3.947], [2.242, 6.964, 8.12], [7.878, 0.862, 11.117], [10.655, 8.82, 8.042], [0.769, 1.932, 7.8], [3.785, 10.184, 5.46], [2.154, 2.088, 10.436], [9.388, 4.713, 2.254], [10.582, 8.491, 2.877], [2.905, 5.852, 5.176], [8.659, 3.287, 10.981], [9.604, 8.94, 5.531], [7.559, 2.146, 6.549], [8.752, 4.513, 8.127], [3.384, 0.0, 2.845], [11.159, 6.253, 4.369], [10.553, 8.263, 11.163], [5.784, 6.057, 5.104], [6.327, 4.381, 7.156], [1.676, 9.375, 1.528], [9.132, 10.309, 9.697], [5.754, 3.095, 0.104], [6.088, 7.4, 2.578], [7.53, 9.519, 0.918], [1.575, 5.235, 2.49], [9.578, 5.574, 10.885], [5.373, 10.163, 7.482], [8.486, 6.951, 4.287], [0.233, 1.454, 4.797], [9.251, 1.819, 8.669], [8.287, 7.68, 9.722], [5.98, 7.327, 8.267], [7.489, 2.818, 2.024], [0.766, 10.505, 10.466], [9.99, 1.771, 1.943], [3.952, 6.133, 9.95], [7.393, 10.88, 5.451], [0.25, 3.667, 0.814], [5.694, 0.548, 1.21], [9.637, 0.105, 6.576], [10.785, 1.322, 10.719], [3.275, 7.11, 1.295], [8.512, 7.295, 1.567], [8.888, 4.593, 5.337], [2.191, 4.374, 8.802], [2.788, 3.246, 6.234], [6.525, 9.77, 9.892], [6.463, 8.537, 5.426], [1.064, 10.606, 6.521], [3.181, 4.123, 0.51], [1.439, 8.096, 5.821], [1.853, 8.24, 10.41], [1.208, 5.858, 10.969]], "Ni": [[4.562, 3.608, 9.239], [9.969, 10.919, 3.899], [2.751, 11.187, 8.673], [11.031, 3.51, 3.442], [6.064, 7.411, 11.131], [7.925, 9.248, 7.587], [6.611, 3.48, 4.538], [8.029, 0.221, 2.433], [4.188, 5.29, 2.895], [4.176, 5.458, 7.377], [7.201, 5.257, 0.919], [7.883, 6.761, 6.8], [8.095, 9.258, 3.396], [7.273, 0.325, 8.283], [5.248, 1.949, 7.468], [4.951, 2.647, 2.781], [4.133, 7.75, 6.415], [6.934, 2.675, 9.118]], "P": [[6.606, 1.3, 3.677], [1.188, 4.185, 4.75], [11.036, 11.229, 8.491], [1.634, 7.611, 3.287], [5.113, 5.554, 0.748], [2.475, 0.917, 5.205], [2.876, 9.297, 7.564], [3.244, 2.0, 8.298], [4.462, 3.9, 4.633], [10.958, 6.41, 1.473], [7.195, 5.151, 3.202], [3.6, 1.877, 1.166], [10.095, 2.765, 6.529], [10.071, 6.727, 6.576]]}}, "run_times": ["tight r²SCAN relaxation in our DFT code, 6 runs (100 atoms): 30 to 172 s each on 16 vCPUs (AMD EPYC, Intel Xeon).", "r²SCAN relaxations in our DFT code at a strain of each sign, 22 runs (100 atoms): 63 to 214 s each on 16 vCPUs (AMD EPYC, Intel Xeon)."]}